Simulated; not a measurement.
{"formula": "Ca2TaIr4Ga3", "space_group": "P-4m2", "property": "optical response and colour of a metal", "method": {"name": "r²SCAN", "program": "dft", "known_error": "In our tests on 21 metals, its reflectance near 633 nm missed the measured one by 4 percentage points in the median, but by 19 to 28 in copper, TiN and AuAl₂, and in an earlier test by 38 in VN."}, "notes": ["The spectrum is that of independent particles, without local fields or spin–orbit coupling. The free electrons' damping isn't calculated, but taken as 0.1 eV. The transitions between bands are smeared by 0.1 eV, and their lifetimes, which would smooth peaks and dips, are left out.", "A reflectance is a flat surface's at normal incidence, and the colour is that of its mirror reflection in daylight. They and ε are means over polarisations. The film is free-standing and has that mean ε, and the sunlight is AM1.5G. The sphere is far smaller than the wavelength, and a value for a range is a mean over photon energy.", "The lowest plasmon is taken as the first energy at which ε₁ rises through zero with an ε₂ under 2, or under 5 if that zero is sharp. The strongest peak of energy loss can lie far higher. Over 8 eV ε₁ often grazes zero, so the plasmon can be many eV wide, and another zero could have counted. Its energy hasn't been tested against measurement."], "values": {"unscreened_plasma_energy_of_free_electrons_eV": 3.45, "least_unscreened_plasma_energy_over_polarisations_eV": 2.14, "polarisation_of_plasmon_and_onset": "across c", "lowest_plasmon_eV": 15.14, "interband_onset_eV": null, "reflectance_percent": {"450 nm": 44, "550 nm": 49, "633 nm": 57, "650 nm": 57}, "permittivity_at_633_nm": {"ε1": -3.9, "ε2": 22}, "interband_ε2": {"0.5 eV": 35, "0.75 eV": 31, "1 eV": 27, "1.25 eV": 30, "1.5 eV": 27, "2 eV": 20, "3 eV": 14, "5 eV": 7.3}, "plasmonic_quality_−ε1/ε2_at_633_nm": 0.18, "colour_CIELAB": {"L*": 76, "a*": 5, "b*": 6, "C*": 8}, "sunlight_absorbed_by_an_opaque_piece_percent": 45, "daylight_through_a_10_nm_film_percent": 30, "width_of_hyperbolic_range_eV": 0.0, "absorption_of_a_small_sphere_in_water_um2_per_um3": {"400 to 700 nm": 16, "700 to 1350 nm": 5.2}, "mean_interband_ε2_from_800_to_2500_nm": 30}, "structure": {"cell": {"a": 4.159, "c": 10.765}, "sites": [["Ca", "2g", 0, 0.5, 0.2728], ["Ta", "1a", 0, 0, 0], ["Ir", "1c", 0.5, 0.5, 0.5], ["Ir", "1d", 0, 0, 0.5], ["Ir", "2g", 0, 0.5, 0.8625], ["Ga", "1b", 0.5, 0.5, 0], ["Ga", "2g", 0, 0.5, 0.6261]], "relaxed_in": "r²SCAN", "starting_structure": "a calculated one from the Alexandria database"}, "ground_state": {"method": "r²SCAN", "program": "dft", "energy_above_hull_meV_per_atom": 63, "magnetic_order": "none"}, "notes_on_the_results": {"notes": ["The free electrons' plasma energy is 3.45 eV (3.9 across c and 2.1 along c). The plasmon is given for light polarised across c, where the crystal conducts best. That polarisation's ε₁ first rises through zero at 1.19 eV, but with an ε₂ of 24 that is too damped to count as a plasmon. The lowest zero that is sharp, or has little loss, is the plasmon at 15.14 eV.", "For light polarised across c, the ε₂ of the transitions between bands is already over 1 at 0.3 eV, the lowest energy that is looked at, so no onset is given. A clear window, in which it stays under 1 just above the plasmon, is looked for only where the plasmon lies under 5 eV.", "At 633 nm, by axis, ε is −1.4 + 17i across c and −8.9 + 30i along c. Depending on the polarisation, it reflects 53% across c and 66% along c, a contrast of 13 points.", "The absorption of a small sphere of it in water has no strong, clear peak between 0.5 and 5 eV, but rises to 62 μm² per μm³ by 5 eV. The sphere's plasmon needs ε₁ near −3.5 and a small ε₂.", "From 0.32 eV to 1.18 eV, ε₁ is negative for one polarisation and positive for another, and that is the widest of several such stretches. But to count as hyperbolic it has to be larger in size than ε₂ in both, and no such range is 0.05 eV wide. Within that stretch it comes nearest at 0.46 eV, where ε is −27 + 50i across c and 17 + 32i along c."]}, "run_times": {"this_property": ["r²SCAN single point with independent-particle optics (10 atoms, 324 k-points, 162-point k-mesh for the optics, 163 bands, k·p interpolation between the k-points): 86 s on 4 vCPUs (Intel Xeon)."]}}